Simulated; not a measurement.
{"formula": "Ti3O", "space_group": "P312", "property": "surface energy and work function", "of": {"face": "(0 0 0 1)", "terminations": ["half a plane of O, with 3 Ti at 1.26 Å beneath it as cut", "half a plane of O, with 3 Ti at 1.26 Å beneath it as cut"]}, "method": {"name": "r²SCAN on a slab", "program": "dft", "known_error": "In our r²SCAN tests, work functions were 0.2 eV too low on average and up to 0.7 (37 faces of 16 crystals), and five elements' mean surface energies within 21% of measurement; compounds' are untested."}, "notes": ["The surface stress is rough: in our test on one face of a metal, it went from 0.8 to 1.9 N/m with the mesh and the thickness.", "The cut leaves half of one plane on each side, and a face that ends in a whole plane can have very different values.", "The cut breaks 39.5 Ti–Ti (3.01 to 3.06 Å) and 26.3 Ti–O (2.11 Å) bonds per nm², for the two new faces together.", "The slab's two sides end in the same planes, but their atoms may lie differently, so its energy and stress are their means, and any pair of numbers has one for each.", "The slab is bare and stoichiometric. A learned potential (PET-OMat) chose its cut and starting positions, from which r²SCAN relaxed it, with its middle held. A reconstruction may have been missed, and no other thickness was tried.", "The remaining notes are on the crystal's structure and ground state.", "A real form can lie above another if it is made at high pressure or temperature. DFT can also misrank two forms, as r²SCAN puts rutile above anatase, and hcp Co above bcc."], "caution": "The crystal's structure or ground state is in some doubt; see the notes after the results.", "structure": {"cell": {"a": 5.131, "c": 14.221}, "sites": [["Ti", "6l", 0.0066, 0.3339, 0.9117], ["Ti", "6l", 0.3334, 0.0052, 0.5787], ["Ti", "6l", 0.3338, 0.0062, 0.2447], ["O", "1a", 0, 0, 0], ["O", "1c", "1/3", "2/3", 0], ["O", "2g", 0, 0, 0.3332], ["O", "2i", "2/3", "1/3", 0.3331]], "relaxed_in": "r²SCAN", "starting_structure": "a calculated one from the Materials Project", "slab": {"atoms": 24, "thickness_A": 14.2, "surface_cell": {"a": 5.13, "b": 5.13, "gamma": 120.0}}}, "values": {"mean_surface_energy_J_per_m2": 1.95, "work_function_eV": [3.99, 3.99], "mean_tensile_surface_stress_averaged_over_directions_N_per_m": 0.3, "outer_atoms_move_out_from_slab_middle_A": [{"O": -0.3}, {"O": -0.29}]}, "ground_state": {"method": "r²SCAN", "program": "dft", "energy_above_hull_meV_per_atom": 10, "magnetic_order": "none"}, "notes_on_the_results": {"notes": ["Another cut of this face gives 2.04 J/m², as the mean of its two sides.", "Another cut of this face gives 1.97 J/m².", "The remaining notes are on the crystal's structure and ground state.", "The crystal lies 10 meV per atom above another structure of this formula, one from our own calculations in space group Cmmm."]}, "run_times": {"this_property": ["The learned potential PET-OMat, first guess at the structure, which DFT may not use (24 atoms): 8 s on 4 vCPUs (AMD EPYC).", "The learned potential PET-OMat, screening and relaxations of candidate slabs, 4 runs: from 47 s (at most 112 atoms, 1 face) to 3.0 min (at most 190 atoms, 8 faces) on 16 vCPUs, summing to 7.7 min.", "r²SCAN relaxation in a fixed cell, 6 runs (cell with vacuum): from 28 s (24 atoms, 64 k-points, 4 steps) to 9.6 min (120 atoms, 15 k-points, 5 steps) on 16 vCPUs, summing to 21 min.", "r²SCAN single point, 10 runs: from 28 s (24 atoms, 121 k-points, cell with vacuum) to 8.0 min (120 atoms, 28 k-points, cell with vacuum) on 16 vCPUs (AMD EPYC), summing to 27 min.", "Together these used 15 vCPU-hours.", "These runs were for 6 cuts of its faces together."]}}